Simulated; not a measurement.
{"stack": "HfO₂/SiO₂ on Si(110)", "model": "The clean cell has 290 atoms and is 10.9 × 11.5 Å in the plane. It repeats 15 Å of Si, 5 Å of amorphous SiO₂, 10 Å of amorphous HfO₂ and 5 Å of amorphous SiO₂, with no vacuum. The cell is a periodic stack of 15 Å of Si(110), at its own r²SCAN lattice in the plane, and 10 Å of amorphous HfO₂, of about 8.9 g/cm³, with 5 Å of amorphous SiO₂ between them on each side. The channel's two faces have 20 Si–O and 4 Si–H bonds. The film has just enough oxygen to close every shell. The learned potentials NEP89 and PET-MAD melted the film and cooled it over about 160 ps, with restraints that kept the faces' chosen bonds, the layers and a small dipole, and kept it from crystallising. It was chosen from several such quenches for a clean gap and a weak field in the channel, in r²SCAN. r²SCAN made and undid 24 defects in it, to let it settle, and relaxed its atoms and its period. A real interface has many local structures, and this is only one model.", "method": "Plane-wave PAW DFT, with waves that fade out about a cutoff of 510 eV and end at 561, the one k-point (¼, ¼, ¼) and 0.01 eV of Gaussian smearing. The meta-GGA r²SCAN and the screened hybrid HSE06 each relaxed all the atoms, at a fixed lattice. A layer's band edges are calculated apart, in the same functional on a k-mesh, and lined up by the potential at its inner atoms. They are the bulk material's, and lack a thin layer's confinement, though a monolayer's are those of the lone sheet. A crystal's have r²SCAN's shift from spin–orbit coupling, which nothing else has, and a glass's lie in the tails of its bands. The edges of Si are its own crystal's, unstrained, over the whole zone and with r²SCAN's shift from spin–orbit coupling. The edges of amorphous SiO₂ are the mean highest filled and lowest empty levels of 6 bulk cells of about 110 atoms, less any on an atom that lacks a bond. They lie in its bands' tails, lack spin–orbit coupling, and in HSE06 scatter by 0.03 and 0.02 eV. Learned potentials quenched those cells, which were picked from more for a low energy and a wide gap, and DFT relaxed them. The edges of amorphous HfO₂ are the mean highest filled and lowest empty levels of 6 bulk cells of about 110 atoms. They lie in its bands' tails, lack spin–orbit coupling, and in HSE06 scatter by 0.10 and 0.05 eV. Learned potentials quenched those cells, which were picked from more for a low energy and a wide gap, and DFT relaxed them.", "known_errors": "Against 36 measured valence offsets at insulators, HSE06 was 0.73 eV off on average (36% of their size), mostly too low. That missed our marks, but beat predicting no change between like cases. Against 21 measured barriers for electrons, counted from either edge of the channel, HSE06 was 0.62 eV off on average (19% of their size). That missed our marks, but beat predicting no change between like cases. Laboratories differ by over 1 eV on several of these pairs, and many samples have an interlayer that these stacks lack. This stack's HSE06 barrier for holes from Si into amorphous SiO₂, as a mean over its interfaces, is 0.91 eV (20%) under the median of 4 laboratories' measurements. This stack's HSE06 barrier for holes from amorphous HfO₂ into amorphous SiO₂, as a mean over its interfaces, is 0.26 eV (25%) under the median of 2 laboratories' measurements. This stack's HSE06 barrier for electrons from the valence edge of Si into amorphous SiO₂, as a mean over its interfaces, is 0.33 eV (8%) under the median of 2 laboratories' measurements. So small an interface with a glass has a dipole of its own: over the unstrained models of SiO₂ on Si(001), HSE06's barrier for holes runs from 3.4 to 4.1 eV, a range of 18%. G₀W₀'s edges aren't shown to be better than the hybrids'. It has no vertex terms or vibrations, its gap of Si is 1.41 eV, or 26% over the 1.12 measured at room temperature, and a start from r²SCAN made seven crystals' gaps 6 to 15% narrower.", "band_offsets": [{"at": "interface 1, the upper (110) face of Si under SiO₂", "from": "Si", "into": "amorphous SiO₂", "barrier for holes, eV": {"HSE06": 3.54, "HISS": 4.04, "TASK": 3.36, "r²SCAN": 2.96}, "barrier for electrons, eV": {"HSE06": 2.81, "HISS": 3.09, "TASK": 4.13, "r²SCAN": 2.64}}, {"at": "interface 2, the first interface of SiO₂ with HfO₂", "from": "amorphous SiO₂", "into": "amorphous HfO₂", "barrier for holes, eV": {"HSE06": -0.86, "HISS": -1.0, "TASK": -0.87, "r²SCAN": -0.75}, "barrier for electrons, eV": {"HSE06": -1.06, "HISS": -1.19, "TASK": -2.31, "r²SCAN": -1.16}}, {"at": "interface 3, the second interface of SiO₂ with HfO₂", "from": "amorphous SiO₂", "into": "amorphous HfO₂", "barrier for holes, eV": {"HSE06": -0.66, "HISS": -0.76, "TASK": -0.65, "r²SCAN": -0.58}, "barrier for electrons, eV": {"HSE06": -1.26, "HISS": -1.43, "TASK": -2.53, "r²SCAN": -1.34}}, {"at": "interface 4, the lower (110) face of Si under SiO₂", "from": "Si", "into": "amorphous SiO₂", "barrier for holes, eV": {"HSE06": 3.59, "HISS": 4.08, "TASK": 3.37, "r²SCAN": 3.01}, "barrier for electrons, eV": {"HSE06": 2.75, "HISS": 3.06, "TASK": 4.12, "r²SCAN": 2.59}}], "layers": [{"material": "Si", "heights_angstrom": [-0.3, 14.5], "bulk_gap_eV": {"HSE06": 1.13, "HISS": 1.41, "TASK": 1.0, "r²SCAN": 0.76}, "the edges' shifts by G₀W₀ from HSE06, in the bulk crystal, eV": {"valence": -0.55, "conduction": -0.27}, "HSE06's slope of an electron's energy along z, eV/nm, by a fit that is drawn towards zero where the sites scatter": -0.03}, {"material": "amorphous SiO₂", "heights_angstrom": [14.5, 19.6], "bulk_gap_eV": {"HSE06": 7.47, "HISS": 8.54, "TASK": 8.5, "r²SCAN": 6.36}, "HSE06's slope of an electron's energy along z, eV/nm, by a fit that is drawn towards zero where the sites scatter": -0.35}, {"material": "amorphous HfO₂", "heights_angstrom": [19.6, 30.1], "bulk_gap_eV": {"HSE06": 5.55, "HISS": 6.36, "TASK": 5.32, "r²SCAN": 4.44}, "HSE06's slope of an electron's energy along z, eV/nm, by a fit that is drawn towards zero where the sites scatter": 0.3}, {"material": "amorphous SiO₂", "heights_angstrom": [30.1, 35.6], "bulk_gap_eV": {"HSE06": 7.47, "HISS": 8.54, "TASK": 8.5, "r²SCAN": 6.36}, "HSE06's slope of an electron's energy along z, eV/nm, by a fit that is drawn towards zero where the sites scatter": -0.64}], "this_cell's_own_gap_at_its_k_point_eV": {"HSE06": 1.98, "HISS": 2.28, "TASK": 1.88, "r²SCAN": 1.57}, "structure_in_HSE06": {"lattice_angstrom": [[10.888, 0.0, 0.0], [0.0, 11.549, 0.0], [-0.65, 0.859, 35.866]], "symbols": ["Si", "Si", "Si", "Si", "Si", "Si", "Si", "Si", "Si", "Si", "Si", "Si", "Si", "Si", "Si", "Si", "Si", "Si", "Si", "Si", "Si", "Si", "Si", "Si", "Si", "Si", "Si", "Si", "Si", "Si", "Si", "Si", "Si", "Si", "Si", "Si", "Si", "Si", "Si", "Si", "Si", "Si", "Si", "Si", "Si", "Si", "Si", "Si", "Si", "Si", "Si", "Si", "Si", "Si", "Si", "Si", "Si", "Si", "Si", "Si", "Si", "Si", "Si", "Si", "Si", "Si", "Si", "Si", "Si", "Si", "Si", "Si", "Si", "Si", "Si", "Si", "Si", "Si", "Si", "Si", "Si", "Si", "Si", "Si", "Si", "Si", "Si", "Si", "Si", "Si", "Si", "Si", "Si", "Si", "Si", "Si", "O", "O", "O", "O", "O", "O", "O", "H", "O", "H", "O", "O", "H", "O", "O", "O", "O", "O", "O", "O", "O", "O", "O", "H", "Hf", "O", "O", "O", "Si", "O", "O", "O", "O", "O", "O", "O", "O", "Si", "O", "Si", "Si", "O", "O", "O", "Si", "Si", "O", "O", "Hf", "O", "O", "O", "O", "O", "Si", "O", "O", "O", "O", "O", "O", "O", "O", "O", "O", "O", "O", "O", "Si", "O", "O", "O", "O", "O", "O", "O", "O", "O", "Si", "O", "O", "Hf", "O", "O", "O", "O", "O", "Hf", "Hf", "Hf", "O", "Hf", "O", "O", "O", "Si", "O", "Hf", "Hf", "O", "Si", "Hf", "Hf", "Si", "O", "O", "O", "O", "O", "Si", "O", "O", "O", "O", "O", "Si", "O", "Si", "O", "Hf", "O", "Hf", "O", "O", "O", "O", "O", "Hf", "Si", "O", "Hf", "Si", "O", "Si", "Si", "O", "O", "Hf", "Si", "O", "O", "Hf", "Si", "O", "Hf", "O", "O", "O", "O", "Si", "O", "O", "Hf", "O", "O", "O", "Hf", "Si", "Hf", "O", "O", "Hf", "Hf", "Hf", "O", "O", "Hf", "Si", "Hf", "O", "O", "Hf", "O", "O", "O", "O", "O", "Hf", "Hf", "Hf", "Si", "Hf", "O", "O", "O", "Hf", "Hf", "O", "Hf", "O", "O", "O", "Si", "O"], "positions_angstrom": [[1.11, 3.94, 0.55], [2.59, 2.14, 0.48], [1.24, 0.23, 0.57], [2.55, 9.86, 0.25], [2.4, 5.86, 0.19], [1.17, 7.91, 0.33], [6.76, 3.96, 0.37], [8.11, 2.05, 0.53], [6.5, 0.38, 0.53], [7.9, 10.04, 0.35], [8.02, 6.0, 0.3], [6.71, 7.97, 0.27], [-0.12, 0.17, 2.46], [3.93, 2.18, 2.39], [-0.17, 7.92, 2.29], [3.89, 9.8, 2.23], [3.93, 5.96, 2.09], [-0.19, 4.06, 2.46], [5.18, 0.21, 2.41], [9.44, 2.1, 2.43], [5.3, 7.91, 2.19], [9.33, 9.86, 2.27], [9.34, 5.98, 2.29], [5.35, 4.07, 2.28], [1.25, 0.18, 4.31], [1.19, 7.89, 4.21], [2.59, 5.99, 4.12], [2.54, 2.16, 4.27], [1.21, 4.09, 4.31], [2.57, 9.79, 4.2], [6.64, 0.19, 4.25], [6.62, 7.89, 4.17], [8.01, 6.0, 4.22], [7.98, 2.12, 4.26], [6.66, 4.07, 4.23], [7.99, 9.81, 4.21], [-0.17, 4.07, 6.22], [3.91, 5.98, 6.1], [3.93, 2.14, 6.16], [-0.17, 0.19, 6.16], [3.93, 9.81, 6.13], [-0.15, 7.89, 6.15], [5.28, 4.06, 6.14], [9.36, 5.99, 6.14], [9.37, 2.13, 6.18], [5.28, 0.2, 6.15], [9.36, 9.81, 6.14], [5.28, 7.89, 6.1], [1.21, 4.05, 8.14], [2.57, 2.13, 8.07], [1.23, 0.19, 8.03], [2.58, 9.82, 8.06], [2.58, 5.96, 8.07], [1.23, 7.9, 8.06], [6.64, 4.05, 8.06], [8.0, 2.13, 8.1], [6.63, 0.2, 8.06], [7.97, 9.81, 8.06], [7.99, 5.98, 8.04], [6.61, 7.89, 8.03], [-0.19, 0.18, 9.86], [3.89, 2.14, 10.02], [-0.14, 7.92, 9.96], [3.91, 9.83, 10.03], [3.91, 5.93, 10.03], [-0.16, 4.07, 10.07], [5.26, 0.2, 9.97], [9.4, 2.12, 10.01], [5.24, 7.89, 9.95], [9.35, 9.82, 9.97], [9.41, 6.0, 9.9], [5.3, 4.03, 10.0], [1.12, 0.19, 11.75], [1.24, 7.87, 11.87], [2.54, 5.94, 11.98], [2.37, 2.17, 11.85], [1.02, 4.07, 12.12], [2.51, 9.85, 11.96], [6.67, 0.22, 11.85], [6.7, 7.88, 11.77], [8.08, 6.0, 11.79], [8.1, 2.06, 11.97], [6.85, 4.02, 11.8], [8.03, 9.82, 11.93], [-0.45, 3.99, 14.14], [4.07, 6.0, 13.79], [3.84, 2.34, 13.59], [-0.14, 0.16, 13.69], [4.09, 9.92, 13.73], [-0.08, 7.78, 13.77], [5.37, 4.1, 13.52], [9.28, 5.99, 13.79], [9.21, 1.9, 14.1], [5.15, 0.43, 13.6], [9.48, 9.69, 13.83], [5.38, 8.01, 13.67], [0.23, 4.23, 15.65], [3.51, 5.48, 15.28], [3.29, 2.79, 15.12], [1.22, 0.31, 14.66], [3.84, 9.71, 15.36], [0.82, 7.79, 15.18], [5.63, 3.96, 15.19], [8.29, 6.21, 14.88], [8.24, 1.48, 15.39], [5.87, 0.68, 14.85], [8.74, 9.34, 15.26], [6.34, 8.34, 14.96], [-0.49, 4.63, 35.28], [2.82, 3.08, 34.94], [-0.51, 1.25, 35.24], [2.75, 10.93, 34.7], [2.27, 6.42, 34.48], [-0.63, 8.83, 35.01], [5.12, 4.42, 34.97], [8.15, 2.49, 34.94], [5.04, 1.7, 35.01], [8.18, 11.34, 34.91], [8.42, 6.88, 34.9], [5.16, 8.8, 34.95], [7.14, 16.99, 26.01], [-3.84, 5.89, 18.64], [6.05, 24.96, 24.8], [15.3, 14.11, 27.21], [0.91, 8.62, 16.56], [-10.32, 4.37, 20.47], [18.83, 3.52, 25.65], [12.49, 13.6, 26.88], [4.43, 3.12, 32.83], [-0.42, -9.78, 28.48], [20.68, 10.5, 23.89], [14.64, 14.44, 23.71], [2.74, 9.81, 20.13], [-2.1, 7.92, 31.22], [-2.66, 0.98, 23.88], [4.11, 4.03, 15.83], [4.23, 9.49, 19.65], [2.0, -2.03, 32.66], [3.99, -3.15, 31.38], [-17.0, -3.64, 19.66], [-1.31, 7.68, 34.1], [6.52, 1.81, 19.1], [3.3, 11.78, 32.13], [-5.03, 18.63, 26.0], [12.8, 2.3, 24.73], [14.06, 0.48, 21.79], [8.98, 8.32, 32.77], [11.99, 4.67, 32.66], [12.98, 4.28, 25.26], [-14.94, 13.16, 28.51], [7.32, 1.15, 29.97], [6.85, -0.76, 16.11], [8.98, 7.33, 19.15], [10.44, -0.04, 30.87], [-2.56, 2.2, 30.63], [5.33, -3.04, 28.93], [10.76, -4.13, 27.98], [-8.45, -4.01, 27.6], [-10.02, 0.25, 33.12], [17.17, -12.97, 24.63], [-2.1, 11.65, 17.63], [12.63, 8.96, 30.07], [4.05, 3.92, 17.42], [-0.47, 14.71, 18.02], [0.05, 15.46, 31.71], [3.13, 12.33, 25.25], [2.69, 11.34, 16.92], [-0.18, 6.63, 33.68], [18.61, 21.18, 19.88], [9.04, 11.29, 21.53], [4.5, 9.23, 26.59], [6.7, 6.73, 21.01], [-3.53, 9.87, 27.08], [2.82, 5.57, 19.82], [1.24, 11.53, 16.23], [7.19, 8.5, 17.34], [5.24, 21.68, 20.72], [6.44, -9.21, 26.75], [6.79, 15.45, 31.88], [6.03, 12.46, 30.9], [0.19, 15.89, 30.13], [4.28, 11.44, 29.01], [5.97, 4.68, 24.45], [6.99, 16.11, 20.72], [1.78, -4.57, 23.45], [-0.9, 9.44, 22.23], [8.33, 18.26, 24.75], [-1.12, 17.23, 28.98], [11.39, 1.14, 17.01], [14.29, -5.97, 22.79], [-9.16, -0.71, 27.37], [2.29, -0.52, 33.14], [-1.35, 7.46, 22.1], [10.14, 12.43, 23.23], [-6.88, 16.39, 24.53], [1.04, 16.8, 17.99], [10.67, 12.46, 32.14], [16.25, 7.23, 30.63], [4.45, 7.34, 27.46], [20.42, 10.65, 29.85], [-1.16, 6.75, 30.65], [-5.87, 2.06, 19.74], [11.47, -4.57, 19.98], [-1.99, -11.08, 26.47], [10.38, -13.66, 19.96], [-2.25, 5.75, 18.7], [3.89, 5.41, 26.65], [9.39, 4.09, 32.11], [11.31, 10.14, 16.37], [-10.17, -11.9, 21.98], [3.78, -1.53, 23.76], [3.43, 9.9, 16.88], [0.52, 28.65, 22.98], [13.29, 20.04, 31.5], [9.29, 12.66, 32.94], [24.26, 10.0, 22.14], [9.39, 5.37, 17.35], [19.16, 22.08, 25.41], [5.01, -6.76, 20.5], [-1.44, 14.44, 22.7], [-1.21, 9.19, 25.99], [2.63, 13.38, 29.26], [4.51, 9.91, 18.09], [7.73, -15.97, 22.81], [-0.41, 8.0, 19.23], [-9.94, 8.79, 22.94], [6.85, 7.94, 19.17], [0.48, 1.93, 18.39], [8.25, 4.63, 29.73], [1.24, 17.09, 19.59], [19.06, 15.3, 31.07], [6.23, 15.82, 27.41], [21.92, 4.68, 27.57], [4.96, 11.68, 24.57], [12.18, 6.2, 33.19], [13.35, 16.11, 28.47], [13.98, 7.97, 22.02], [5.7, -1.34, 27.91], [4.36, 3.07, 34.46], [-24.61, -0.26, 29.69], [4.49, 6.65, 21.42], [13.89, -8.6, 21.12], [8.99, 16.54, 20.08], [22.47, 6.8, 25.36], [7.22, 7.59, 31.02], [5.19, 4.05, 31.72], [10.83, 8.03, 17.68], [19.47, -16.97, 27.33], [4.1, 1.14, 30.59], [-20.77, 13.71, 22.82], [7.79, 9.22, 22.59], [6.54, 1.42, 17.52], [-11.68, 4.66, 21.92], [10.74, 4.49, 17.18], [9.8, 18.87, 26.11], [8.07, 5.03, 22.52], [15.79, -5.48, 29.03], [1.12, -2.51, 28.27], [-7.64, 0.8, 27.41], [4.88, 8.49, 24.62], [1.79, 7.05, 31.92], [-7.56, 7.11, 24.83], [15.29, 4.19, 28.43], [7.27, 9.23, 15.93], [7.57, 14.45, 23.75], [0.43, 2.33, 31.65], [5.66, 0.46, 22.62], [11.93, 14.6, 28.7], [4.68, 3.3, 30.33], [16.49, 7.4, 23.1], [-1.63, 20.74, 30.38], [13.29, 8.67, 17.17], [15.73, 5.6, 31.7], [15.48, 2.1, 21.97], [3.65, 3.72, 19.34], [12.64, 17.23, 26.8], [7.62, 0.59, 16.62], [-1.77, 11.14, 19.49], [-11.38, -1.09, 28.49], [0.2, 1.16, 25.0], [10.78, 1.01, 19.64], [6.92, -12.33, 21.59], [12.5, 1.46, 21.06], [18.2, 14.72, 19.34], [10.79, 12.07, 27.05], [-8.96, 13.86, 19.0], [17.28, 26.16, 22.06], [-3.62, 12.17, 19.96], [8.97, 12.7, 34.51], [-5.65, 11.8, 26.63]]}, "run_times": ["r²SCAN relaxation (290 atoms): 198 s on 16 vCPUs (AMD EPYC).", "r²SCAN single point with a search for lower states in the DFT code (290 atoms): 184 s on 32 vCPUs (AMD EPYC).", "HSE06 relaxation (290 atoms): 464 s on 32 vCPUs (AMD EPYC).", "HSE06 single point with a search for lower states in the DFT code (290 atoms): 86 s on one H200.", "HISS single point with a search for lower states in the DFT code (290 atoms): 100 s on one H200.", "TASK single point with a search for lower states in the DFT code (290 atoms): 185 s on 32 vCPUs (AMD EPYC)."]}